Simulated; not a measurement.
{"formula": "Hf3Zr3VBi2", "space_group": "P-62m", "property": "magnetic ground state among collinear orders", "method": {"name": "r²SCAN", "program": "dft", "known_error": "On metals of V to Ni other than oxides and halides in our tests, it told rightly whether a magnet has a net moment or is an antiferromagnet in 82 of 96, made strong magnets' net moments 14% too large on average, and gave moments to 13 of 22 that have no magnetic order. Its competing phases and elements may have used any of our builds. Put on one zero, their energies agreed within 0.13 meV per atom in nine of ten, but about one magnetic run in fifty ended in another state."}, "notes": ["The moments are spins alone, and a site's is that within a sphere whose radius is about 0.4 of its atom's shortest bond.", "The values with spin–orbit coupling rest on a further run, with no atom moved and the spins started along c. All the others leave it out.", "Plain r²SCAN's moments in the antiferromagnetic metals that we tested were about right where the measured ones are large, but 1 to 2 μB too high where those are about 2 μB or less. Plain r²SCAN also gives moments, small or large, to many metals that have no magnetic order."], "caution": "Some of these results are doubtful; see the notes after them.", "values": {"magnetic_order": "antiferromagnetic", "kind_of_order_is_decided_in_this_method": false, "net_moment_μB_per_formula_unit": 0.0, "site_moments_μB": {"Hf": [0.18, -0.18, 0.05, -0.05], "V": [1.19, -1.19]}, "with_spin_orbit": {"sizes_of_spin_moments_μB": {"Hf": {"from": 0.05, "to": 0.17}, "V": 1.15}}, "without_it_on_the_same_k_points": {"sizes_of_spin_moments_μB": {"Hf": {"from": 0.04, "to": 0.17}, "V": 1.16}}, "list_of_orders": [{"order": "parallel spins", "energy_meV_per_magnetic_atom": 0}, {"order": "the ground state's order (spins opposed in all of the V–V pairs at 3.75 Å and 2/3 at 7.89 Å)", "energy_meV_per_magnetic_atom": 6.2}, {"order": "spins opposed in none of the V–V pairs at 3.75 Å and 2/3 at 7.89 Å", "energy_meV_per_magnetic_atom": 9.4}, {"order": "spins opposed in half of the V–V pairs at 3.75 Å and 2/3 at 7.89 Å", "energy_meV_per_magnetic_atom": 12.0}]}, "structure": {"cell": {"a": 7.899, "c": 3.74}, "sites": [["Hf", "3f", 0.3825, 0, 0], ["Zr", "3g", 0.7567, 0, 0.5], ["V", "1a", 0, 0, 0], ["Bi", "2d", "1/3", "2/3", 0.5]], "relaxed_in": "r²SCAN", "starting_structure": "a calculated one from the Open Quantum Materials Database"}, "ground_state": {"method": "r²SCAN", "program": "dft", "energy_above_hull_meV_per_atom": 78}, "notes_on_the_results": {"notes": ["By their coarse meshes of k-points, the list's energies can be several meV off.", "The crystal lies 78 meV per atom above another structure of this formula, one from OQMD in space group P-62m too but with its atoms arranged differently.", "The magnetic order is undecided, since the lowest states are too close to rank with confidence. One of them has a net moment of 1.4 μB per formula unit, and the values are for another. Spins are opposed in all of the V–V pairs at 3.74 Å. The spins form alternating (101) layers, 3.3 Å apart.", "This is the lowest state found from eight collinear starts. The list's distances and energies, per V, are from rougher runs with fewer k-points, on the structure relaxed from parallel spins. With the two compared states relaxed and with the full k-points, this state lies 1.4 meV per V below parallel spins. The list leaves out further states, from +16.0 up.", "In its magnetic order, a distortion strains the crystal by up to 0.9% and shifts atoms by up to 0.07 Å, which is averaged out in the structure that is given."]}}